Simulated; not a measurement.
{"formula": "LaPd3Pt2", "space_group": "P6/mmm", "property": "plasma frequency and Fermi velocity", "method": {"name": "r²SCAN", "program": "The DFT code and BoltzTraP2 26.3.1", "known_error": "In our tests on 28 metals, its plasma frequencies missed the measured ones by 13% in the median and were mostly too high, most of all in the magnets Fe and FeSn, at 1.7 and 2.6 times the measured."}, "notes": ["BoltzTraP2 interpolated the bands from 12958 irreducible k-points. The sums over the Fermi surface are at 300 K, without spin–orbit coupling. The plasma frequency is Drude's, unscreened. All electrons are taken to have one mean free path λ, which isn't calculated. Correlations that make electrons heavier are left out."], "values": {"plasma_frequency_eV": 4.43, "rms_fermi_velocity_1e5_m_per_s": 4.12, "resistivity_times_mean_free_path_1e-16_ohm_m2": 11.2, "lowest_plasma_frequency_eV": 3.46, "highest_plasma_frequency_eV": 5.91, "resistivity_times_mean_free_path_along_best_axis_1e-16_ohm_m2": 6.57, "resistivity_times_mean_free_path_along_worst_axis_1e-16_ohm_m2": 17.3}, "structure": {"cell": {"a": 5.407, "c": 4.402}, "sites": [["La", "1a", 0, 0, 0], ["Pd", "3g", 0.5, 0, 0.5], ["Pt", "2c", "1/3", "2/3", 0]], "relaxed_in": "r²SCAN", "starting_structure": "a calculated one from the Alexandria database"}, "ground_state": {"method": "r²SCAN", "program": "dft", "energy_above_hull_meV_per_atom": 45, "magnetic_order": "none"}, "notes_on_the_results": {"notes": ["The plasma frequency is 3.46 eV in the ab plane and 5.91 along c, with a root mean square of 4.43. On their own k-mesh, these sums have 0.82 states per eV and atom at the Fermi level.", "The resistivity times λ is 17.3 × 10⁻¹⁶ Ω m² in the ab plane and 6.57 along c, with a harmonic mean of 11.2."]}, "run_times": {"this_property": ["r²SCAN single point with band energies, 2 runs (6 atoms, 576 k-points): 14 s (bands at 72 k-points) and 15 s (bands at 152 k-points) on 4 vCPUs (AMD EPYC).", "r²SCAN single point with band energies, 24 runs (6 atoms, 576 k-points): from 7 s (bands at 363 k-points) to 27 s (bands at 1,440 k-points) on 16 vCPUs (AMD EPYC), summing to 5.9 min.", "BoltzTraP2, band interpolation and Boltzmann transport, 5 runs (6 atoms): from 8 s (5 bands, 72 irreducible k-points) to 85 s (6 bands, 2,394 irreducible k-points) on 4 vCPUs (AMD EPYC), summing to 2.3 min.", "BoltzTraP2, band interpolation and Boltzmann transport, 2 runs (6 atoms, 6 bands): 8.2 min (6,510 irreducible k-points) and 26 min (12,958 irreducible k-points) on 32 vCPUs.", "Together these used 20 vCPU-hours."]}}